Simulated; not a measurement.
{"formula": "DyPS4", "space_group": "I4_1/acd", "property": "effective masses", "method": {"name": "r²SCAN without spin–orbit coupling or phonons, as the bare bands' conductivity masses, averaged over each edge's carriers at 300 K", "program": "Our DFT code and BoltzTraP2 26.3.1", "known_error": "We have no test with 4f electrons in the core, and in our tests against HSE06 with spin–orbit coupling, r²SCAN's mean masses were 8% off for the electrons of 12 semiconductors and 13% off for the holes of nine, which were mostly too light."}, "notes": ["A carrier's mass is the harmonic mean over directions.", "The distance to the next band is the least at one k-point, among the states within 0.1 eV of the edge.", "Real 4f levels, which are left out, can lie within the gap, and then take the place of a band edge.", "Spin–orbit coupling splits a degenerate valence top, and can make the holes' density-of-states mass lighter.", "Coordinates of k are in the reciprocal axes of the conventional cell.", "The remaining notes are on the crystal's structure and ground state.", "Dy is calculated as trivalent, with its 4f electrons held in the core, so their moment and levels are left out. Its PAW file is pslibrary's, regenerated with an added f projector that was set by agreement with VASP.", "The gap in r²SCAN is usually too narrow, but the 4f levels that are left out, above all Pr's and Tb's, can really lie inside a wide gap, and make the real one narrower still."], "structure": {"origin_choice": 2, "cell": {"a": 10.723, "c": 19.05}, "sites": [["Dy", "8a", 0, 0.25, 0.375], ["Dy", "8b", 0, 0.25, 0.125], ["P", "16e", 0.0376, 0, 0.25], ["S", "32g", 0.0661, 0.0042, 0.8394], ["S", "32g", 0.0878, 0.1134, 0.0033]], "relaxed_in": "r²SCAN", "starting_structure": "a measured one from the Crystallography Open Database"}, "values": {"electron_mass_mₑ": 1.7, "electron_masses_by_direction_mₑ": {"in the ab plane": 1.9, "along c": 1.5}, "electron_density_of_states_mass_mₑ": 3.8, "effective_density_of_conduction_states_at_300_K_per_cm3": 1.9e+20, "conduction_bottom_at": "near k = (0.27, 0.07, 1)", "distance_to_the_next_conduction_band_eV": 0.0, "hole_mass_mₑ": 1.6, "hole_masses_by_direction_mₑ": {"in the ab plane": 2.1, "along c": 1.0}, "hole_density_of_states_mass_mₑ": 2.4, "effective_density_of_valence_states_at_300_K_per_cm3": 9.2e+19, "valence_top_at": "zone-boundary point k = (0, 0, 1)", "distance_to_the_next_valence_band_eV": 0.0}, "ground_state": {"method": "r²SCAN", "program": "our DFT code", "energy_above_hull_meV_per_atom": 0, "magnetic_order_without_4f_moments": "none"}, "notes_on_the_results": {"notes": ["Two bands meet at the valence top, to within 5 meV."]}, "run_times": {"this_property": ["Our DFT code, r²SCAN single point with band energies, 7 runs (48 atoms, 16 k-points): from 11 s (bands at 1 k-point) to 2.3 min (bands at 320 k-points) on 16 vCPUs (AMD EPYC), summing to 8.5 min.", "BoltzTraP2, band interpolation and Boltzmann transport (48 atoms, 14 bands, 348 irreducible k-points): 7 s on 4 vCPUs (AMD EPYC).", "Together these used 2.3 vCPU-hours."]}}